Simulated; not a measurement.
{"property": "core-level binding energies and their shifts (XPS)", "surface": "bare Rh(111)", "species": "Cl2 (chlorine), after a reaction on the surface. It is split into 2 × Cl (bonded to the surface's Rh). Within the adsorbate 1 Cl–Cl bond opened.", "structure_from": "r²SCAN+rVV10 in our DFT code relaxed it, after a search with a learned potential. That search was for the whole adsorbate and met this product on the way, so other products may lie lower, and the barrier to it wasn't calculated. In that functional it lies at -4.85 eV from the clean slab and the free adsorbate.", "series": ["Core levels of the products of the adsorption of the halogens on bare Rh(111), changing the halogen", "Core levels of the products of the adsorption of chlorinating gases on bare Rh(111), changing the gas", "Core levels of the products of the adsorption of Cl2 on the close-packed faces of bare metals, changing the metal"], "slab": "The slab was cut from the bulk crystal, with 4 atomic layers. The lowest 2 are held at the bulk's places. Here its cell has 64 Rh and 2 Cl in all, on 0.99 nm², which makes 1.01 of the added species per nm².", "definition": "A binding energy is the energy that takes one electron out of that atom's core shell, with the other electrons relaxed and the nuclei held, as in the main line of an X-ray photoelectron spectrum (XPS). It counts from the Fermi level. For a shift from a gas, the clean face's work function is added. A shift is this line less the other, so that a positive one is a higher binding energy. Its initial-state part is the change in the depth of the shell's Kohn–Sham level without a hole, and its final-state part is the rest, which is negative where the hole is better screened. Satellites, multiplets and vibrations are left out.", "method": "Plane-wave PAW DFT in VASP 6.6.1, in r²SCAN, RPBE and PBEsol, all on that one structure, with a cutoff of 450 eV, real-space projectors, Gaussian smearing of 0.15 eV, a Γ-centred 3×3 mesh, and the Coulomb kernel cut off across the vacuum. The PAW files are Rh and Cl_GW. Each energy is the difference of two self-consistent total energies, with and without the hole (ΔSCF). The hole is spherical and has no spin, and the rest of the core is frozen. The runs have no spin. The electron goes to the Fermi level. Our own classical correction, for a charge and its mirror image with the calculated dipole, takes out the repulsion of the hole's periodic images. Charges are Bader's, from critic2, and count the hole's own. They're only a rough guide to a shift, since a hole makes its atom's basin swell, and the border between two atoms of one element moves easily. So a species' gain of Bader electrons overstates what the hole draws from the slab, most of all where its atom is bonded to the surface. A bond here is a distance within about 0.4 Å of the sum of two covalent radii.", "scale": "The calculation gives only differences, so each functional is made to match one measured line of each element, which no shift depends on: Cl 2p3/2 at 207.39 eV in HCl gas (as given by Beach, 1985); Rh 3d5/2 at 307.2 eV from the Fermi level in rhodium (as given by the X-Ray Data Booklet).", "known_errors": "Our lab check was on faces of metals, clean and with atoms or small molecules. r²SCAN missed 19 measured shifts of the substrate's own top atoms by 0.07 eV on average, or 20% of their mean size (RPBE by 0.06 eV and PBEsol by 0.06 eV), and by 0.1 at most, and had the right sign in 15 of the 15 of 0.2 eV or more. It missed 34 binding energies by 0.20 eV on average, or 0.05% (RPBE by 0.26 eV and PBEsol by 0.27 eV), and by 0.7 at most. In a change of those from one species or surface to another it missed by 0.29 eV, or 23% of the changes' mean size. That met our own marks. On the molecules by which we chose the PAW files, r²SCAN's shifts differed on average from those of all-electron PySCF, whose whole core relaxes, by 0.09 eV for Cl (3%; 7 molecules; 0.03 eV in the final-state part alone). No all-electron calculation has tested the frozen core of Rh. In tests on Al, Cu or Ru, a line moved by 0.02 eV on average and 0.07 at most with the holes twice as far apart, at the same coverage (6 holes, in PBEsol); by 0.01 eV on average and 0.02 at most with a finer k-mesh (6 holes, in PBEsol); by 0.04 eV on average and 0.14 at most with a cutoff of 600 eV and exact projectors (6 holes, in r²SCAN). At the top of a tall species the holes' distance moved one by 0.11 eV. No thicker slab of a metal was tested. No shift of a surface species from a free molecule was checked against measurements, and such a one also has the error of the face's vacuum level. The lines are for this coverage, and include the field of the species in the other cells. In three PBEsol tests outside metals, a quarter of the coverage moved a line by 0.14 to 0.37 eV, or 14 to 27% of the species' change to the vacuum level. A line also depends on its structure: bonds 0.02 Å shorter moved one molecule's Hf 4f by 0.22 eV.", "substrate": {"about": "Its own lines are of a hole in a supercell of 64 atoms of the bulk crystal, at the slab's calculated lattice. The scales' crystals have lattices of their own, so even a pure metal's line can differ a little from the one that sets its scale.", "binding_energy_eV": {"Rh 3d5/2": {"r²SCAN": 307.22, "RPBE": 307.22, "PBEsol": 307.22}}, "clean_face's_work_function_eV": {"r²SCAN": 5.14, "RPBE": 4.97, "PBEsol": 5.29}, "work_function_with_the_species_in_r²SCAN_eV": 5.13}, "lines": [{"line": "Cl 2p3/2", "atom": "Cl1", "which_is": "Cl, bonded to 3 Rh of the surface", "atoms_like_it_with_itself": 2, "bond_lengths_ang": {"surface Rh": [2.42, 2.44, 2.44]}, "height_over_the_clean_face's_outermost_heavy_atom_ang": 1.9, "binding_energy_eV": {"r²SCAN": 198.56, "RPBE": 198.64, "PBEsol": 198.69}, "shifts": [{"from": "free Cl2's Cl bonded to Cl", "eV": {"r²SCAN": -4.22, "RPBE": -4.22, "PBEsol": -3.93}, "initial-state_part_in_r²SCAN_eV": -0.19, "final-state_part_in_r²SCAN_eV": -4.03}], "in_r²SCAN": {"bader_charge_without_and_with_the_hole_e": [-0.4, -0.01], "species'_gain_of_bader_electrons_with_the_hole": 0.64, "correction_for_the_hole's_images_already_included_eV": -0.01}}, {"line": "Rh 3d5/2", "atom": "Rh2", "which_is": "surface Rh bonded to 9 Rh, and to Cl of the species", "atoms_like_it_with_itself": 6, "bond_lengths_ang": {"Rh": "2.64 to 2.71", "species Cl": [2.44]}, "height_over_the_clean_face's_outermost_heavy_atom_ang": 0.1, "binding_energy_eV": {"r²SCAN": 306.87, "RPBE": 306.87, "PBEsol": 306.88}, "shifts": [{"from": "the substrate's own line", "eV": {"r²SCAN": -0.35, "RPBE": -0.35, "PBEsol": -0.34}, "initial-state_part_in_r²SCAN_eV": -0.4, "final-state_part_in_r²SCAN_eV": 0.05}], "in_r²SCAN": {"bader_charge_without_and_with_the_hole_e": [0.06, -0.06], "range_of_the_like_atoms'_initial-state_shifts_from_this_one_eV": [-0.09, 0.02], "correction_for_the_hole's_images_already_included_eV": 0.0}}], "agreement_of_the_functionals": {"shifts_whose_sign_they_agree_on": 2, "shifts_whose_sign_they_disagree_on": 0, "their_mean_span": "0.15 eV, or 7% of the shifts' mean size"}, "clean_face's_top_atoms'_binding_energies_in_r²SCAN_eV": ["Rh bonded to 9 Rh, 0.0 Å deep: 306.79", "Rh bonded to 12 Rh, 2.2 Å deep: 307.41"], "structure": {"about": "In Å, with z along the outward normal. The atoms with lines are numbered, and the rest of the species and the slab's nearest atoms follow.", "cell_ang": [[10.714, 0.0, 0.0], [-5.357, 9.279, 0.0], [0.0, 0.0, 19.0]], "atoms": ["Cl1 0.00 0.00 0.00", "Rh2 -1.38 -0.76 -1.86", "Cl 2.66 3.13 -0.05", "Rh 1.28 3.91 -1.87", "Rh 4.04 3.90 -1.88", "Rh 1.33 -0.78 -1.86", "Rh 2.69 1.53 -1.89", "Rh -0.06 1.57 -1.87", "Rh -2.71 -3.05 -1.91", "Rh -1.36 -2.30 -4.05", "Rh -2.69 0.01 -4.05", "Rh -4.05 -0.76 -1.91", "Rh -0.02 0.02 -4.07", "Rh -2.73 1.59 -1.92", "Rh -0.01 -3.10 -1.92"]}, "run_times": ["the ground state of a slab in VASP, in PBEsol and then RPBE and then r²SCAN (66 atoms): 1,823 s on 16 vCPUs (AMD EPYC).", "a core hole of a slab in VASP, in PBEsol and then RPBE and then r²SCAN, 2 runs (66 atoms): 1,565 to 1,742 s each on 16 vCPUs (AMD EPYC)."]}